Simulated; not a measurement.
{"formula": "Mg6CdZnO8", "space_group": "P4/mmm", "property": "Bader charges", "method": {"name": "r²SCAN, with Bader's analysis of the density", "program": "our DFT code", "known_error": "In our tests on over 100 crystals, our DFT code's and VASP's mean charges of an element differed by 0.01 e in the median, and by about 0.3 e at most, in perchlorates, where our DFT code's match a calculation with all the electrons."}, "notes": ["Sites are numbered by element in the order of the structure's list, and are given only where an element's atoms differ by 0.05 e or more.", "A Bader charge is not an oxidation state: in a salt it's usually smaller, and in an alloy it also counts how the atoms share the space.", "Our own script averages the atoms' charges, and gives any maximum of the density on a bond between two like atoms of a non-metal or metalloid to those atoms.", "The remaining notes are on the crystal's structure and ground state.", "The gap of an oxide of Zn, Cd, In or tetravalent Sn in r²SCAN is often half the real one."], "values": {"mean_charges_e": {"Mg": 1.75, "Cd": 1.25, "Zn": 1.3, "O": -1.63}, "charges_of_unlike_sites_e": {"O1": -1.43, "O2": -1.74, "O3": -1.67, "O4": -1.67}, "mean_basin_volumes_Å3": {"Mg": 4.6, "Cd": 12.0, "Zn": 8.8, "O": 13.9}}, "structure": {"cell": {"a": 4.311, "c": 8.585}, "sites": [["Mg", "1a", 0, 0, 0], ["Mg", "1c", 0.5, 0.5, 0], ["Mg", "4i", 0, 0.5, 0.2446], ["Cd", "1b", 0, 0, 0.5], ["Zn", "1d", 0.5, 0.5, 0.5], ["O", "2e", 0, 0.5, 0.5], ["O", "2f", 0, 0.5, 0], ["O", "2g", 0, 0, 0.2336], ["O", "2h", 0.5, 0.5, 0.2478]], "relaxed_in": "r²SCAN", "starting_structure": "a calculated one from the Alexandria database"}, "ground_state": {"method": "r²SCAN", "program": "our DFT code", "energy_above_hull_meV_per_atom": 77, "magnetic_order": "none"}, "run_times": {"this_property": ["Our DFT code, r²SCAN single point with Bader charges (16 atoms, 216 k-points): 16 s on 4 vCPUs (AMD EPYC)."]}}